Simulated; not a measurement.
{"material": "In(101) on SnO₂(101) (rutile structure)", "family": "metal films on ceramics with which they would react", "design": {"metal": "In(101)", "substrate": "SnO2(101)"}, "interface": "In(101) on SnO₂(101) (rutile structure)", "metal_structure": "body-centred tetragonal", "model": "A clean film on a clean face, at 0 K. It is strained to a common cell with at least six of its atoms to a layer, and never to a smaller one or a multiple of that, even where the two lattices match, so it usually meets the face at many different sites. The work of adhesion is the work to part them, or twice the metal's surface energy if that is less. The contact angle follows from it by the Young–Dupré equation.", "method": "r²SCAN+rVV10 with PAW at 450 eV, in the DFT code. The learned potential PET-MAD searched for the face's reconstruction and the film's placing, and DFT relaxed the lowest that it found, with the ceramic's lower half held and the film's outer layers rigid. There is no dipole correction. Each material's crystal and surface energy, and an insulator's band edges, were calculated once beforehand, and aren't among this design's timed runs.", "check_against_measurements": {"summary": "This method failed its check. On 45 pairs that would react, changes in the work of adhesion were 1.3 J/m² from those of liquid drops, mostly read at second hand, where 0.45 was allowed and predicting none gives 0.94. Under half of the large changes had the right sign. The drops' works were divided by 0.78, for temperature. A real drop lies on the products of its reaction, while this film lies on the unreacted crystal. The angle was not scored, and the height and any barrier are unchecked.", "properties": {}}, "warnings": ["A barrier below about 1 eV may be no barrier at all, since r²SCAN's Fermi level stops near its own conduction edge, which lies up to 0.8 eV below HSE06's."], "caution": "Some of these results are doubtful; see the notes after them.", "work_of_adhesion_J_per_m2": 1.03, "work_to_part_J_per_m2": 1.35, "work_to_part_before_sides_relax_J_per_m2": 1.99, "work_to_part_by_PET_MAD_J_per_m2": 1.05, "given_back_as_sides_relax_J_per_m2": {"film": 0.08, "ceramic": 0.57}, "contact_angle_degrees": 0, "metal_surface_energy_J_per_m2": 0.52, "ceramic_surface_energy_mean_of_both_faces_J_per_m2": 1.94, "first_layer_above_highest_ceramic_atom_angstrom": 2.12, "first_layer_to_nearest_ceramic_atom": {"In–O": {"least_angstrom": 2.2, "mean_angstrom": 2.57, "film_atoms": 6, "film_atoms_near_the_least": 4, "near_means_within_angstrom": 0.35}, "In–Sn": {"least_angstrom": 2.98, "mean_angstrom": 3.35, "film_atoms": 6, "film_atoms_near_the_least": 2, "near_means_within_angstrom": 0.35}}, "in_the_top_angstrom_of_a_cell_of_the_bare_face": "2 O and 2 Sn", "area_angstrom2": 54.3, "film_principal_strains": [-0.0199, -0.0276], "angle_as_laid_between_film_shortest_in_plane_bond_and_face_shortest_repeat_degrees": 0.0, "k_mesh": [5, 3, 1], "electron_barrier_with_HSE06_edges_eV": -0.09, "ceramic_HSE06_gap_on_its_mesh_eV": 2.92, "barrier_range_over_the_middle_atoms_eV": 0.31, "barrier_definition": "The bulk's HSE06 conduction edge, lined up on the electrostatic potential at the slab's middle atoms, less the slab's r²SCAN+rVV10 Fermi level. The range is the span of those atoms' line-ups. That span is between single sites of a thin, relaxed slab, and isn't the mean's error. In 173 test designs the innermost atoms alone moved the mean by at most about 0.25 eV.", "bulk_HSE06_and_r2SCAN_edges_seconds_on_16_CPUs": 33, "structure_relaxed_by_PET_MAD": {"cell_angstrom": [[-5.723, 0.0, 0.0], [0.0, -9.492, 0.0], [0.0, 0.0, 31.376]], "elements": ["O", "O", "O", "O", "Sn", "Sn", "Sn", "Sn", "O", "O", "O", "O", "O", "O", "O", "O", "Sn", "Sn", "Sn", "Sn", "O", "O", "O", "O", "O", "O", "O", "O", "Sn", "Sn", "Sn", "Sn", "O", "O", "O", "O", "O", "O", "O", "O", "Sn", "Sn", "Sn", "Sn", "O", "O", "O", "O", "In", "In", "In", "In", "In", "In", "In", "In", "In", "In", "In", "In", "In", "In", "In", "In", "In", "In", "In", "In", "In", "In", "In", "In"], "positions_angstrom": [[-4.739, -1.494, 5.5], [-4.739, -6.24, 5.5], [-1.878, -0.881, 5.5], [-1.878, -5.627, 5.5], [-0.64, -2.191, 6.372], [-0.64, -6.936, 6.372], [-3.501, -4.93, 6.372], [-3.501, -0.184, 6.372], [-2.35, -3.282, 7.063], [-2.35, -8.028, 7.063], [-5.211, -3.838, 7.063], [-5.211, -8.584, 7.063], [-0.832, -1.454, 8.25], [-0.832, -6.2, 8.25], [-3.694, -0.92, 8.251], [-3.694, -5.666, 8.251], [-2.504, -2.419, 8.975], [-2.504, -7.165, 8.975], [-5.366, -4.701, 8.975], [-5.366, -9.447, 8.975], [-1.295, -3.824, 9.797], [-1.295, -8.57, 9.797], [-4.156, -3.295, 9.797], [-4.156, -8.041, 9.797], [-5.501, -0.894, 10.853], [-5.437, -5.622, 10.855], [-2.639, -1.478, 10.853], [-2.576, -6.242, 10.855], [-4.329, -2.33, 11.655], [-4.254, -7.123, 11.619], [-1.392, -4.741, 11.62], [-1.468, -0.04, 11.655], [-0.223, -3.294, 12.552], [-0.229, -8.047, 12.356], [-3.088, -3.814, 12.356], [-3.087, -8.57, 12.552], [-4.365, -1.519, 13.59], [-4.452, -6.224, 13.478], [-1.501, -0.85, 13.59], [-1.589, -5.635, 13.481], [-0.378, -2.416, 14.442], [-0.463, -7.189, 14.138], [-3.323, -4.671, 14.138], [-3.24, -9.446, 14.445], [-2.089, -3.472, 15.195], [-2.062, -7.71, 15.22], [-4.917, -4.148, 15.223], [-4.95, -8.383, 15.2], [-2.223, -3.786, 17.366], [-5.59, -1.677, 17.273], [-2.234, -6.948, 17.27], [-5.074, -4.919, 17.27], [-2.732, -0.705, 17.264], [-5.11, -8.085, 17.37], [0.292, -1.994, 20.292], [-2.556, -0.389, 20.282], [0.296, -5.149, 20.362], [-2.591, -3.546, 20.415], [0.296, -8.33, 20.414], [-2.551, -6.729, 20.368], [-2.376, -1.982, 23.177], [-5.237, -0.4, 23.177], [-2.376, -5.146, 23.177], [-5.237, -3.564, 23.177], [-2.376, -8.31, 23.177], [-5.237, -6.728, 23.177], [-1.237, -3.564, 25.876], [-4.098, -1.982, 25.876], [-1.237, -6.728, 25.876], [-4.098, -5.146, 25.876], [-1.237, -0.4, 25.876], [-4.098, -8.31, 25.876]]}, "structure_relaxed_by_DFT": {"cell_angstrom": [[-5.723, 0.0, 0.0], [0.0, -9.492, 0.0], [0.0, 0.0, 31.376]], "elements": ["O", "O", "O", "O", "Sn", "Sn", "Sn", "Sn", "O", "O", "O", "O", "O", "O", "O", "O", "Sn", "Sn", "Sn", "Sn", "O", "O", "O", "O", "O", "O", "O", "O", "Sn", "Sn", "Sn", "Sn", "O", "O", "O", "O", "O", "O", "O", "O", "Sn", "Sn", "Sn", "Sn", "O", "O", "O", "O", "In", "In", "In", "In", "In", "In", "In", "In", "In", "In", "In", "In", "In", "In", "In", "In", "In", "In", "In", "In", "In", "In", "In", "In"], "positions_angstrom": [[-4.739, -1.494, 5.5], [-4.739, -6.24, 5.5], [-1.878, -0.881, 5.5], [-1.878, -5.627, 5.5], [-0.64, -2.191, 6.372], [-0.64, -6.936, 6.372], [-3.501, -4.93, 6.372], [-3.501, -0.184, 6.372], [-2.35, -3.282, 7.063], [-2.35, -8.028, 7.063], [-5.211, -3.838, 7.063], [-5.211, -8.584, 7.063], [-0.832, -1.454, 8.25], [-0.832, -6.2, 8.25], [-3.694, -0.92, 8.251], [-3.694, -5.666, 8.251], [-2.504, -2.419, 8.975], [-2.504, -7.165, 8.975], [-5.366, -4.701, 8.975], [-5.366, -9.447, 8.975], [-1.295, -3.824, 9.797], [-1.295, -8.57, 9.797], [-4.156, -3.295, 9.797], [-4.156, -8.041, 9.797], [-5.494, -0.9, 10.833], [-5.441, -5.637, 10.835], [-2.634, -1.475, 10.833], [-2.58, -6.23, 10.835], [-4.32, -2.329, 11.658], [-4.248, -7.124, 11.626], [-1.386, -4.744, 11.625], [-1.459, -0.046, 11.658], [-0.23, -3.288, 12.521], [-0.233, -8.046, 12.356], [-3.094, -3.821, 12.356], [-3.091, -8.581, 12.521], [-4.37, -1.506, 13.556], [-4.445, -6.221, 13.466], [-1.509, -0.872, 13.556], [-1.584, -5.647, 13.466], [-0.376, -2.41, 14.432], [-0.448, -7.185, 14.143], [-3.309, -4.684, 14.143], [-3.236, -9.46, 14.432], [-2.077, -3.472, 15.165], [-2.069, -7.758, 15.164], [-4.931, -4.112, 15.164], [-4.938, -8.399, 15.163], [-2.266, -3.768, 17.338], [-5.653, -1.704, 17.302], [-2.261, -6.952, 17.212], [-5.122, -4.925, 17.209], [-2.792, -0.683, 17.296], [-5.127, -8.111, 17.336], [0.332, -2.011, 20.289], [-2.529, -0.372, 20.282], [0.316, -5.158, 20.313], [-2.562, -3.559, 20.408], [0.296, -8.316, 20.407], [-2.548, -6.716, 20.316], [-2.354, -1.982, 23.202], [-5.215, -0.4, 23.202], [-2.354, -5.146, 23.202], [-5.215, -3.564, 23.202], [-2.354, -8.31, 23.202], [-5.215, -6.728, 23.202], [-1.215, -3.564, 25.902], [-4.076, -1.982, 25.902], [-1.215, -6.728, 25.902], [-4.076, -5.146, 25.902], [-1.215, -0.4, 25.902], [-4.076, -8.31, 25.902]]}, "work_of_adhesion_is_capped": "The calculated work to part is larger than the metal's own work of cohesion, so the work of adhesion is the latter. The work to part is the interface's, and a margin of under about 0.1 J/m² doesn't settle which would break first.", "notes_on_the_results": {"known_limit": "The size of a negative barrier is unsure. Such a value says only that this method finds no barrier, with r²SCAN+rVV10's Fermi level above even HSE06's bulk conduction edge. Electrons can then enter the ceramic and bend its bands over 1 to 3 nm, so the value depends on the depth at which it's read, which here is the middle of a thin slab. On TiO₂ and titanates, and less so on NaTaO₃ and WO₃, a negative value may come more from the line-up than from bending, as it depends on which atoms place the edge. Which atoms place the edge correctly wasn't established.", "warnings": ["By PET-MAD's energies of known phases, these two would react, by 0.15 eV an atom. This is their contact before any new phase has grown."]}, "run_times": ["search of a film's placings with PET-MAD (72 atoms): 62 s on 16 vCPUs (Intel Xeon).", "r²SCAN+rVV10 relaxation of a slab, 5 runs (24 to 72 atoms): 39 to 170 s each on 16 vCPUs (AMD EPYC, Intel Xeon).", "r²SCAN+rVV10 levels of a slab (72 atoms): 71 s on 16 vCPUs (Intel Xeon)."]}